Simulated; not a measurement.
{"formula": "ZrGeF6", "space_group": "P2/c", "property": "band gap under pressure", "method": {"name": "r²SCAN+rVV10, from cells of slightly less and more volume with the shape and atoms relaxed, at 0 K", "program": "dft", "known_error": "In our tests of r²SCAN on nine mostly stiff crystals without moments, the gap's dE/d ln V was on average 1.0 eV from the measured one and its dE/dP 7 meV per GPa, though a soft crystal's error per GPa can be many times that."}, "notes": ["Its molecules, chains or layers are only weakly bound to one another, so the modulus, and any slope per GPa, is rough.", "The remaining notes are on the crystal's structure and ground state.", "The gap of a halide in r²SCAN+rVV10 is typically 25 to 35% too narrow, by our tests."], "values": {"gap_slope_with_pressure_meV_per_GPa": -44.8, "gap_slope_with_log_volume_eV": 1.46, "least_direct_gap_slope_with_log_volume_eV": 1.5, "hydrostatic_bulk_modulus_GPa": 32.5}, "structure": {"cell": {"a": 6.422, "b": 5.195, "c": 7.114, "beta": 118.74}, "sites": [["Zr", "2e", 0, 0.0363, 0.25], ["Ge", "2f", 0.5, 0.5902, 0.25], ["F", "4g", 0.105, 0.1963, 0.0173], ["F", "4g", 0.2424, 0.3112, 0.4174], ["F", "4g", 0.3256, 0.15, 0.8053]], "relaxed_in": "r²SCAN+rVV10", "starting_structure": "a guess, made by putting other elements into another crystal's structure, and relaxing or resizing it with learned potentials"}, "ground_state": {"method": "r²SCAN+rVV10", "program": "dft", "energy_above_hull_meV_per_atom": 18, "band_gap_eV": 4.83, "magnetic_order": "none"}, "notes_on_the_results": {"notes": ["With 2% less and more volume (steps of 0.02 in ln V), and the shape and atoms relaxed, the pressure changes by +0.73 and −0.57 GPa, which is a bulk modulus of 32.5 GPa. Each 1% of volume changes a by 0.10%, b by 0.84% and c by 0.01%, and the angles too.", "The r²SCAN+rVV10 gap changes by −30 meV when squeezed and by +28 meV when stretched, so dE/d ln V is 1.46 eV and dE/dP is −44.8 meV per GPa.", "The least direct gap changes by −30 meV when squeezed and by +29 meV when stretched, so its dE/d ln V is 1.50 eV and its dE/dP is −46.0 meV per GPa.", "The remaining notes are on the crystal's structure and ground state.", "An estimate puts this formula's other structure higher. It rests on a stored DFT result in the DFT code's r²SCAN, shifted by a fit to the scale of the DFT code's r²SCAN+rVV10. Only the shift depends on a structure that a learned potential relaxed."]}, "run_times": {"this_property": ["r²SCAN+rVV10 relaxation in a fixed cell, 7 runs (16 atoms, 192 k-points): from 10 s (1 step) to 26 s (5 steps) on 16 vCPUs (AMD EPYC), summing to 2.2 min.", "r²SCAN+rVV10 single point with band energies, 3 runs (16 atoms, 48 k-points, bands at 68 k-points): 7 to 8 s each on 16 vCPUs (AMD EPYC), summing to 22 s.", "Together these used 41 vCPU-minutes."]}}